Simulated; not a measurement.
{"series": "β-Hydride elimination from X in SiX4, in the gas", "what_changes": "the ligand X", "about": "These values are gathered from the members' own records, and the series may have further members that aren't given here. A pair of members is compared in the methods that have both. The methods disagree on it if two put it in opposite orders, each by more than any stated margin, and it's otherwise too close to tell if one is within that margin. Signs are counted likewise. A percentage is null where the mean size is within the margin. Agreement between methods doesn't show that they're right.", "quantities": [{"quantity": "the reaction's enthalpy at 298 K, in kJ/mol", "methods_and_checks": ["Single points, in Gaussian bases, on PBE0-D3(BJ) structures, with shared vibrational and spin–orbit terms. CCSD(T) is in a triple-zeta basis, with MP2's correction to quadruple zeta. A member may never have been made. The check that follows covers only the members that are marked as within it. On 16 measured enthalpies of reductive elimination (of H2, CH4, SiH4 or a halogen, mostly from groups 13 and 14), ωB97M-V is off by a mean of 11 kJ/mol (3.7%), and passes the marks that were set beforehand."], "members": [{"member": "SiEt4 (X = Et)", "ωB97M-V": 131.0, "PBE0-D3(BJ)": 142.9, "r²SCAN-D4": 133.8, "ωB97M(2)": 130.1, "CCSD(T)": 125.2}, {"member": "Si(nPr)4 (X = nPr, propyl)", "ωB97M-V": 119.6, "PBE0-D3(BJ)": 128.7, "r²SCAN-D4": 119.4, "ωB97M(2)": 119.3, "CCSD(T)": 115.7}, {"member": "Si(iPr)4 (X = iPr, isopropyl)", "ωB97M-V": 106.2, "PBE0-D3(BJ)": 113.8, "r²SCAN-D4": 103.4, "ωB97M(2)": 104.6, "CCSD(T)": 102.2}, {"member": "Si(iBu)4 (X = iBu, isobutyl)", "ωB97M-V": 111.1, "PBE0-D3(BJ)": 115.8, "r²SCAN-D4": 105.0, "ωB97M(2)": 108.7}, {"member": "Si(tBu)4 (X = tBu, tert-butyl)", "ωB97M-V": 55.1, "PBE0-D3(BJ)": 57.1, "r²SCAN-D4": 46.2, "ωB97M(2)": 54.1}, {"member": "Si(vinyl)4 (X = vinyl, vinyl)", "ωB97M-V": 182.1, "PBE0-D3(BJ)": 201.6, "r²SCAN-D4": 192.2, "ωB97M(2)": 177.7, "CCSD(T)": 175.7}, {"member": "Si(NHMe)4 (X = NHMe, methylamido)", "ωB97M-V": 180.3, "PBE0-D3(BJ)": 188.7, "r²SCAN-D4": 184.3, "ωB97M(2)": 178.4, "CCSD(T)": 174.7}, {"member": "Si(NMe2)4 (X = NMe2, dimethylamido)", "ωB97M-V": 167.6, "PBE0-D3(BJ)": 172.3, "r²SCAN-D4": 165.7, "ωB97M(2)": 164.2, "CCSD(T)": 161.2}, {"member": "Si(NEtMe)4 (X = NEtMe, ethylmethylamido)", "ωB97M-V": 152.8, "PBE0-D3(BJ)": 153.4, "r²SCAN-D4": 145.8, "ωB97M(2)": 148.7}, {"member": "Si(NEt2)4 (X = NEt2, diethylamido)", "ωB97M-V": 153.2, "PBE0-D3(BJ)": 147.2, "r²SCAN-D4": 142.7, "ωB97M(2)": 146.5}, {"member": "Si(OMe)4 (X = OMe, methoxo)", "ωB97M-V": 207.7, "PBE0-D3(BJ)": 211.4, "r²SCAN-D4": 212.8, "ωB97M(2)": 203.6, "CCSD(T)": 205.7}, {"member": "Si(OEt)4 (X = OEt, ethoxo)", "ωB97M-V": 185.9, "PBE0-D3(BJ)": 186.7, "r²SCAN-D4": 185.7, "ωB97M(2)": 181.3, "CCSD(T)": 186.0}, {"member": "Si(OiPr)4 (X = OiPr, isopropoxo)", "ωB97M-V": 176.6, "PBE0-D3(BJ)": 174.8, "r²SCAN-D4": 174.3, "ωB97M(2)": 174.2, "CCSD(T)": 179.4}], "agreement": {"margin": 4.0, "all methods": {"on_each_member's_sign": {"agree": 13, "disagree": 0}, "on_each_pair's_order": {"agree": 70, "disagree": 2, "too_close_to_tell": 6}}, "PBE0-D3(BJ) against ωB97M-V": {"on_each_member's_sign": {"agree": 13, "disagree": 0}, "on_each_pair's_order": {"agree": 71, "disagree": 0, "too_close_to_tell": 7}, "mean_difference": 5.02, "mean_absolute_difference_as_percent_of_the_mean_size": 4.2, "mean_absolute_difference_in_changes_between_members_as_percent_of_their_mean_size": 15.4}, "r²SCAN-D4 against ωB97M-V": {"on_each_member's_sign": {"agree": 13, "disagree": 0}, "on_each_pair's_order": {"agree": 72, "disagree": 0, "too_close_to_tell": 6}, "mean_difference": -1.38, "mean_absolute_difference_as_percent_of_the_mean_size": 3.2, "mean_absolute_difference_in_changes_between_members_as_percent_of_their_mean_size": 14.4}, "ωB97M(2) against ωB97M-V": {"on_each_member's_sign": {"agree": 13, "disagree": 0}, "on_each_pair's_order": {"agree": 72, "disagree": 0, "too_close_to_tell": 6}, "mean_difference": -2.91, "mean_absolute_difference_as_percent_of_the_mean_size": 2.0, "mean_absolute_difference_in_changes_between_members_as_percent_of_their_mean_size": 4.4}, "CCSD(T) against ωB97M-V": {"on_each_member's_sign": {"agree": 9, "disagree": 0}, "on_each_pair's_order": {"agree": 32, "disagree": 0, "too_close_to_tell": 4}, "mean_difference": -3.47, "mean_absolute_difference_as_percent_of_the_mean_size": 2.5, "mean_absolute_difference_in_changes_between_members_as_percent_of_their_mean_size": 9.1}}}, {"quantity": "the saddle point's enthalpy over the separate reactants at 298 K, in kJ/mol", "methods_and_checks": ["Single points, in Gaussian bases, on PBE0-D3(BJ) structures, with shared vibrational and spin–orbit terms. CCSD(T) is in a triple-zeta basis, with MP2's correction to quadruple zeta. A member may never have been made. The check that follows covers only the members that are marked as within it. A check on 9 measured activation energies (of β-hydride elimination from alkyls of B, Al and Ga, and of the decay of SiH4, Si2H6 and GeH4) missed its marks, as only 5 gave a saddle in PBE0. With ωB97M-V added for such saddles, 9 of the same cases give one, and ωB97M-V is off by a mean of 10 kJ/mol (6.3%), and most on Si2H6, whose saddle lies under its products. Its changes between like molecules are 83% off, and too few are clear for a verdict."], "members": [{"member": "SiEt4 (X = Et)", "ωB97M-V": 359.4, "PBE0-D3(BJ)": 352.0, "r²SCAN-D4": 344.4, "ωB97M(2)": 365.2, "CCSD(T)": 365.1}, {"member": "Si(nPr)4 (X = nPr, propyl)", "ωB97M-V": 343.3, "PBE0-D3(BJ)": 335.6, "r²SCAN-D4": 327.4, "ωB97M(2)": 348.2, "CCSD(T)": 348.4}, {"member": "Si(iPr)4 (X = iPr, isopropyl)", "ωB97M-V": 361.3, "PBE0-D3(BJ)": 351.4, "r²SCAN-D4": 342.3, "ωB97M(2)": 366.5, "CCSD(T)": 365.5}, {"member": "Si(iBu)4 (X = iBu, isobutyl)", "ωB97M-V": 331.7, "PBE0-D3(BJ)": 323.4, "r²SCAN-D4": 313.6, "ωB97M(2)": 334.3}, {"member": "Si(tBu)4 (X = tBu, tert-butyl)", "ωB97M-V": 384.5, "PBE0-D3(BJ)": 367.3, "r²SCAN-D4": 358.3, "ωB97M(2)": 388.4}, {"member": "Si(vinyl)4 (X = vinyl, vinyl)", "ωB97M-V": 371.3, "PBE0-D3(BJ)": 370.6, "r²SCAN-D4": 363.3, "ωB97M(2)": 377.0, "CCSD(T)": 378.8}, {"member": "Si(NHMe)4 (X = NHMe, methylamido)", "ωB97M-V": 330.1, "PBE0-D3(BJ)": 322.3, "r²SCAN-D4": 313.6, "ωB97M(2)": 331.9, "CCSD(T)": 331.6}, {"member": "Si(NMe2)4 (X = NMe2, dimethylamido)", "ωB97M-V": 333.8, "PBE0-D3(BJ)": 324.2, "r²SCAN-D4": 314.7, "ωB97M(2)": 335.3, "CCSD(T)": 334.8}, {"member": "Si(NEtMe)4 (X = NEtMe, ethylmethylamido)", "ωB97M-V": 319.8, "PBE0-D3(BJ)": 309.4, "r²SCAN-D4": 296.5, "ωB97M(2)": 318.9}, {"member": "Si(NEt2)4 (X = NEt2, diethylamido)", "ωB97M-V": 328.9, "PBE0-D3(BJ)": 316.1, "r²SCAN-D4": 307.2, "ωB97M(2)": 327.8}, {"member": "Si(OMe)4 (X = OMe, methoxo)", "ωB97M-V": 320.6, "PBE0-D3(BJ)": 310.5, "r²SCAN-D4": 305.2, "ωB97M(2)": 323.9, "CCSD(T)": 327.9}, {"member": "Si(OEt)4 (X = OEt, ethoxo)", "ωB97M-V": 302.9, "PBE0-D3(BJ)": 294.0, "r²SCAN-D4": 283.7, "ωB97M(2)": 304.6, "CCSD(T)": 310.6}, {"member": "Si(OiPr)4 (X = OiPr, isopropoxo)", "ωB97M-V": 292.3, "PBE0-D3(BJ)": 284.3, "r²SCAN-D4": 274.6, "ωB97M(2)": 296.7, "CCSD(T)": 302.4}], "agreement": {"margin": 4.0, "all methods": {"on_each_member's_sign": {"agree": 13, "disagree": 0}, "on_each_pair's_order": {"agree": 68, "disagree": 1, "too_close_to_tell": 9}}, "PBE0-D3(BJ) against ωB97M-V": {"on_each_member's_sign": {"agree": 13, "disagree": 0}, "on_each_pair's_order": {"agree": 70, "disagree": 0, "too_close_to_tell": 8}, "mean_difference": -9.14, "mean_absolute_difference_as_percent_of_the_mean_size": 2.7, "mean_absolute_difference_in_changes_between_members_as_percent_of_their_mean_size": 12.3}, "r²SCAN-D4 against ωB97M-V": {"on_each_member's_sign": {"agree": 13, "disagree": 0}, "on_each_pair's_order": {"agree": 69, "disagree": 1, "too_close_to_tell": 8}, "mean_difference": -18.1, "mean_absolute_difference_as_percent_of_the_mean_size": 5.4, "mean_absolute_difference_in_changes_between_members_as_percent_of_their_mean_size": 15.9}, "ωB97M(2) against ωB97M-V": {"on_each_member's_sign": {"agree": 13, "disagree": 0}, "on_each_pair's_order": {"agree": 70, "disagree": 0, "too_close_to_tell": 8}, "mean_difference": 2.98, "mean_absolute_difference_as_percent_of_the_mean_size": 1.0, "mean_absolute_difference_in_changes_between_members_as_percent_of_their_mean_size": 8.7}, "CCSD(T) against ωB97M-V": {"on_each_member's_sign": {"agree": 9, "disagree": 0}, "on_each_pair's_order": {"agree": 33, "disagree": 0, "too_close_to_tell": 3}, "mean_difference": 5.57, "mean_absolute_difference_as_percent_of_the_mean_size": 1.7, "mean_absolute_difference_in_changes_between_members_as_percent_of_their_mean_size": 11.0}}}]}